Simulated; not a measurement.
{"formula": "LiCaNiF6", "space_group": "P-31c", "property": "pair of antisites", "of": {"defect": "Ca and Li on each other's sites", "charge": 0}, "method": {"name": "r²SCAN+U (U = 2.4 eV on Ni) supercell, relaxed in a fixed cell", "program": "dft", "known_error": "It wasn't checked against measurement; in our tests larger cells changed it by up to 0.52 eV, and may change it by more where the two atoms aren't neighbours or leave their sites."}, "notes": ["Two nearby atoms of unlike elements, from among Ca, Li and Ni, were exchanged in an antiferromagnetic supercell of 72 atoms that repeats every 10.2 Å, and all atoms were relaxed in the fixed cell.", "Only the neutral defect was calculated, though in a crystal with a gap a charged one may cost less.", "The remaining notes are on the crystal's structure and ground state.", "In our tests on five chlorides and bromides, the gap in r²SCAN with a U was up to 1.5 eV too narrow. We have tested no fluoride, whose gap may be several eV too narrow.", "r²SCAN+U can choose the wrong magnetic order, or give one to a crystal that really has none."], "caution": "Some of these results are doubtful; see the notes after them.", "values": {"energy_to_exchange_two_nearby_atoms_eV": 1.67}, "structure": {"cell": {"a": 5.077, "c": 9.73}, "sites": [["Li", "2c", "1/3", "2/3", 0.25], ["Ca", "2b", 0, 0, 0], ["Ni", "2d", "2/3", "1/3", 0.25], ["F", "12i", 0.0159, 0.3648, 0.6408]], "relaxed_in": "r²SCAN+U (U = 2.4 eV on Ni)", "starting_structure": "a calculated one from the Materials Project"}, "ground_state": {"method": "r²SCAN+U", "program": "dft", "energy_above_hull_meV_per_atom": 23, "magnetic_order": "antiferromagnetic", "kind_of_order_is_decided_in_this_method": false}, "notes_on_the_results": {"notes": ["The cheapest pair is Ca–Li (3.81 Å), whose exchange takes 1.67 eV.", "The mean distance to the atoms that were nearest to each site goes from 2.27 to 2.23 Å with Li on Ca's site (6 F, which end at 1.96 to 2.68 Å) and from 2.00 to 2.21 Å with Ca on Li's site (6 F). Those atoms are each site's nearest before the swap, and needn't be so afterwards.", "The crystal's gap in r²SCAN+U is 1.93 eV, and the swap leaves no level deep in it, and no free electrons or holes. Its empty levels lie down to about 0.2 eV under the conduction band, and its filled levels lie up to about 0.1 eV above the valence band.", "With a U, electrons can settle in several states. Those beside the swap weren't fully searched, and no start moved an electron between atoms, so a lower state may have been missed.", "A learned potential (PET-OMat) gave DFT its first guesses, and found no other low minimum by pushing the atoms around this pair, leaving aside any in which it goes back. Also relaxed: Li–Ni (2.93 Å), 0.07 eV higher; Ca–Ni (3.81 Å), 0.37 eV higher.", "The remaining notes are on the crystal's structure and ground state.", "Another structure of this formula, one from the Materials Project in space group Cc, which starts out like the crystal and relaxes to a lower minimum that is 2% smaller in volume, lies 10 meV per atom below the crystal.", "The magnetic order is undecided, since the lowest states are too close to rank with confidence.", "The gap depends on the order: in r²SCAN+U and on the same k-points, another state, with a net moment of 3.0 μB per formula unit, has a gap that is 0.05 eV narrower."]}, "run_times": {"this_property": ["The learned potential PET-OMat, relaxations of a supercell with an antisite pair (72 atoms, 3 defect positions): 58 s on 16 vCPUs (AMD EPYC).", "r²SCAN+U relaxation in a fixed cell, 4 runs (72 atoms, 9 k-points, spin-polarised): from 1.9 min (5 steps) to 5.1 min (8 steps) on 16 vCPUs (Intel Xeon), summing to 14 min.", "r²SCAN+U single point, 4 runs (72 atoms, spin-polarised): from 65 s (9 k-points) to 2.2 min (3×3×3 k-mesh) on 16 vCPUs, summing to 6.3 min.", "r²SCAN+U single point, 2 runs (18 atoms, spin-polarised): 25 s (36 k-points) and 63 s (108 k-points) on 4 vCPUs (Intel Xeon).", "Together these used 5.8 vCPU-hours.", "Its runs, timed or not, include those on the perfect crystal."]}}